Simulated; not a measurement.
{"formula": "LaNi", "space_group": "Cmcm", "property": "relaxed structure and ground state", "method": {"name": "AM05", "program": "VASP 6.6.1", "in_general": "The crystal is relaxed with density functional theory in VASP, a plane-wave PAW code, using AM05, a GGA functional, with spin. DFT starts from a learned potential's guess (PET-MAD or PET-OMat) where that lies near the starting structure, and from the starting structure too where the guess goes far. A few collinear magnetic orders are tried wherever a moment survives, and the relaxation keeps the starting symmetry unless such an order lowers it. All this is at 0 K, for perfectly ordered crystals, without zero-point energy, spin–orbit coupling, a Hubbard U or long-range dispersion forces. VASP gives the energies, forces and stresses, and our own optimiser moves the atoms and the cell, with the stress corrected for the finite cutoff."}, "values": {"volume_Å3_per_atom": 21.74, "density_g_per_cm3": 7.55, "formation_energy_eV_per_atom": -0.269, "band_gap_eV": 0.0, "magnetic_order": "none"}, "structure": {"cell": {"a": 3.782, "b": 10.678, "c": 4.306}, "sites": [["La", "4c", 0, 0.1346, 0.25], ["Ni", "4c", 0, 0.4272, 0.25]], "relaxed_in": "AM05", "starting_structure": "a calculated one from the Materials Project", "before_relaxation": {"space_group": "Cmcm", "cell": {"a": 3.81, "b": 10.904, "c": 4.363}, "sites": [["La", "4c", 0, 0.1335, 0.25], ["Ni", "4c", 0, 0.4272, 0.25]]}}, "notes_on_the_results": {"notes": ["Relaxed LaNi: space group Cmcm, 4 atoms in the primitive cell, 21.74 Å³ per atom, 7.55 g/cm³", "Neighbours: La has 7 Ni (2 at 2.91, 4 at 2.94 and 1 at 3.13 Å) and 8 La (2 at 3.59 and 6 at 3.78 Å). Ni has 2 Ni at 2.66 Å and 7 La (2 at 2.91, 4 at 2.94 and 1 at 3.13 Å).", "Formation energy: −0.269 eV per atom, from double hcp La (space group P6_3/mmc) and ferromagnetic fcc Ni (space group Fm-3m).", "Magnetism: no moments. No lower state came from starting with parallel or opposed spins.", "Band gap (AM05): none, so it is a metal. The density of states at the Fermi level, averaged over about 0.1 eV, is 0.80 per eV per atom."]}, "run_times": {"this_calculation": ["VASP, AM05 single point, 9 runs (light settings): from 27 s (4 atoms, 288 k-points) to 4.2 min (8 atoms, 144 k-points, spin-polarised) on 16 vCPUs, summing to 13 min.", "The learned potential PET-OMat, finite-difference Hessian to precondition DFT's relaxation, 2 runs (4 atoms): 9 to 12 s each on 4 vCPUs (AMD EPYC).", "VASP, AM05 relaxation, 2 runs (4 atoms): 3.4 min (216 k-points, 6 steps) and 4.6 min (1,200 k-points, 4 steps) on 16 vCPUs (Intel Xeon).", "VASP, AM05 single point with band energies (4 atoms, 540 k-points, bands at 238 k-points): 3.1 min on 16 vCPUs (AMD EPYC).", "Together these used 6.4 vCPU-hours."]}}